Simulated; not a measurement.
{"formula": "Cu2CdGeS4", "space_group": "Pmn2_1", "property": "relaxed structure and ground state", "method": {"name": "r²SCANh", "program": "dft", "in_general": "The crystal is relaxed with density functional theory in a plane-wave PAW code, using r²SCANh, a hybrid of r²SCAN with a tenth of exact exchange, with spin. DFT starts from a learned potential's guess (PET-MAD or PET-OMat) where that lies near the starting structure, and from the starting structure too where the guess goes far. A few collinear magnetic orders are tried wherever a moment survives, and the relaxation keeps the starting symmetry unless such an order lowers it. All this is at 0 K, for perfectly ordered crystals, without zero-point energy, spin–orbit coupling, a Hubbard U or long-range dispersion forces. Here r²SCAN relaxes each crystal first and searches its magnetic orders. r²SCANh then relaxes it again on a coarser k-mesh, and its energy is corrected to the usual mesh by the change that r²SCAN shows between the two. That leaves an error of about 2 meV per atom in an insulator, and up to 20 in a metal. Where both functionals give a crystal no moments and a gap of over 0.15 eV, and r²SCAN shows that the coarser mesh displaces its structure, that is corrected in the same way."}, "structure": {"cell": {"a": 7.701, "b": 6.535, "c": 6.29}, "sites": [["Cu", "4b", 0.2491, 0.1731, 0], ["Cd", "2a", 0, 0.3425, 0.4976], ["Ge", "2a", 0, 0.6778, 0.9959], ["S", "2a", 0, 0.348, 0.9018], ["S", "2a", 0, 0.7036, 0.3504], ["S", "4b", 0.2296, 0.8434, 0.8645]], "relaxed_in": "r²SCANh", "starting_structure": "a measured one from the Crystallography Open Database", "before_relaxation": {"space_group": "Pmn2_1", "cell": {"a": 7.692, "b": 6.555, "c": 6.299}, "sites": [["Cu", "4b", 0.248, 0.176, 0], ["Cd", "2a", 0, 0.348, 0.495], ["Ge", "2a", 0, 0.679, 0.99], ["S", "2a", 0, 0.351, 0.894], ["S", "2a", 0, 0.699, 0.338], ["S", "4b", 0.226, 0.844, 0.859]]}}, "values": {"volume_Å3_per_atom": 19.78, "density_g_per_cm3": 4.62, "formation_energy_eV_per_atom": -0.561, "band_gap_eV": 1.55, "least_direct_gap_eV": 1.55, "magnetic_order": "none"}, "measured": ["Measured at an unlisted temperature: a = 7.692 Å, b = 6.555 Å and c = 6.299 Å (Parthé et al., Acta Crystallographica B 25, 1164, 1969; COD 2107119). The relaxed volume is 0.3% smaller. In the measured cell, the relaxed fractional coordinates put every atom within 0.06 Å of its measured place."], "notes_on_the_results": {"notes": ["Relaxed Cu₂CdGeS₄: space group Pmn2_1, 16 atoms in the primitive cell, 19.78 Å³ per atom, 4.62 g/cm³", "Neighbours: Cu has 4 S (2 at 2.30 and 2 at 2.32 Å) [CuS₄ tetrahedron, angles 103 to 114°]. Cd has 4 S (1 at 2.53, 1 at 2.54 and 2 at 2.55 Å) [CdS₄ tetrahedron]. Ge has 4 S (2 at 2.23 and 2 at 2.24 Å) [GeS₄ tetrahedron, angles 105 to 112°]. S1 has 1 Ge at 2.24 Å, 2 Cu at 2.32 Å and 1 Cd at 2.54 Å. S2 has 1 Ge at 2.24 Å, 2 Cu at 2.30 Å and 1 Cd at 2.53 Å. S3 has 1 Ge at 2.23 Å, 2 Cu at 2.30 and 2.32 Å and 1 Cd at 2.55 Å. The shortest Cu–Cd distance is 3.71 Å, Cu–Ge 3.76 Å, Cd–Ge 3.82 Å and Cu–Cu 3.84 Å.", "Formation energy: −0.561 eV per atom, from fcc Cu (space group Fm-3m), hcp Cd (space group P6_3/mmc), Ge (space group Fd-3m) and orthorhombic S₈ (space group Fddd).", "Magnetism: no moments. No lower state with moments came from a search in r²SCAN, or from a start with high spins in r²SCANh.", "r²SCAN had relaxed the crystal to 19.79 Å³ per atom.", "Band gap (r²SCANh): 1.55 eV, direct, at Γ. On this structure r²SCAN's gap is 0.86 eV, and direct."]}, "run_times": {"this_calculation": ["r²SCAN single point (16 atoms, 36 k-points, spin-polarised): 7 s on 16 vCPUs (AMD EPYC).", "r²SCAN single point, 4 runs (16 atoms): from 12 s (36 k-points) to 56 s (128 k-points) on 4 vCPUs, summing to 2.5 min.", "r²SCAN relaxation (16 atoms, 72 k-points, 4 steps): 25 s on 4 vCPUs (AMD EPYC 9R45).", "r²SCANh single point, 3 runs (16 atoms): from 45 s (36 k-points) to 3.3 min (36 k-points, spin-polarised) on 16 vCPUs (Intel Xeon), summing to 5.1 min.", "r²SCANh single point, 2 runs (16 atoms, 36 k-points): 3.6 min (spin-polarised) and 3.8 min on 16 vCPUs.", "PBEsol+U single point (16 atoms, 8 k-points, spin-polarised): 10 s on 4 vCPUs (Intel Xeon 6975P-C).", "r²SCANh relaxation (16 atoms, 36 k-points, 4 steps): 71 s on 16 vCPUs (AMD EPYC).", "r²SCAN single point with band energies (16 atoms, 72 k-points, bands at 95 k-points): 18 s on 16 vCPUs (AMD EPYC).", "r²SCAN single point with band energies (16 atoms, 72 k-points, bands at 4 k-points): 17 s on 4 vCPUs (AMD EPYC 9R45).", "Together these used 4.0 vCPU-hours."]}}